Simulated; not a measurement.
{"formula": "NiCo5S8", "space_group": "F-43m", "property": "surface energy and work function", "of": {"face": "(1 1 1)", "terminations": ["Co, with Ni at 0.67 Å beneath it as cut", "Co, with 3 S at 0.73 Å beneath it as cut"]}, "method": {"name": "r²SCAN on a slab", "program": "dft", "known_error": "In our r²SCAN tests on four faces of Fe and Ni, work functions were 0.25 to 1.0 eV too low, and Fe's mean surface energy matched measurement; other magnets' are untested."}, "notes": ["The slab was started in the crystal's magnetic order, and no other was tried at the face.", "The surface stress is rough: in our test on one face of a metal, it went from 0.8 to 1.9 N/m with the mesh and the thickness.", "The moments are sizes, for each element's outermost atoms, however deep those lie. Each is within a sphere whose radius is about 0.4 of its atom's shortest bond, so a change in that bond at the face changes the value by that alone.", "The cut breaks 10.5 Co–S (2.21 to 2.25 Å) and 2.6 Ni–S (2.19 Å) bonds per nm², for the two new faces together.", "The slab's two sides differ, so its energy and stress are their means, and any pair of numbers is in the order of the terminations.", "The slab is bare and stoichiometric. A learned potential (PET-OMat) chose its cut and starting positions, from which r²SCAN relaxed it, with its middle held. A reconstruction may have been missed, and no other thickness was tried.", "The remaining notes are on the crystal's structure and ground state.", "Without a U, r²SCAN can turn an insulating sulfide or selenide with moments into a metal, as r²SCAN did GaV₄S₈ in our tests, though most such metals had no gap in HSE06 either.", "r²SCAN can give a metal moments that are too large, or that the real one lacks, and can choose the wrong order."], "structure": {"cell": {"a": 9.374}, "sites": [["Ni", "4a", 0, 0, 0], ["Co", "4c", 0.25, 0.25, 0.25], ["Co", "16e", 0.6255, 0.6255, 0.6255], ["S", "16e", 0.3858, 0.3858, 0.3858], ["S", "16e", 0.865, 0.865, 0.865]], "relaxed_in": "r²SCAN", "starting_structure": "a calculated one from the Materials Project", "slab": {"atoms": 28, "thickness_A": 10.8, "surface_cell": {"a": 6.63, "b": 6.63, "gamma": 120.0}}}, "values": {"mean_surface_energy_J_per_m2": 1.15, "work_function_eV": [4.11, 5.46], "mean_tensile_surface_stress_averaged_over_directions_N_per_m": -0.2, "outer_atoms_move_out_from_slab_middle_A": [{"Co": -0.2}, {"Co": -0.25}], "moment_within_spheres_of_topmost_atoms_μB": [{"Ni": 0.68, "Co": 1.56}, {"Ni": 0.7, "Co": 1.48}], "their_moment_within_spheres_in_the_crystal_μB": [{"Ni": 0.69, "Co": 0.02}, {"Ni": 0.69, "Co": 1.8}]}, "ground_state": {"method": "r²SCAN", "program": "dft", "energy_above_hull_meV_per_atom": 7, "magnetic_order": "ferrimagnetic"}, "notes_on_the_results": {"notes": ["Another cut of this face gives 1.13 J/m², as the mean of its two sides."]}, "run_times": {"this_property": ["The learned potential PET-OMat, first guess at the structure, which DFT may not use (14 atoms): 13 s on 4 vCPUs (AMD EPYC).", "The learned potential PET-OMat, screening and relaxations of candidate slabs, 4 runs: from 54 s (at most 96 atoms, 1 face) to 5.8 min (at most 96 atoms, 7 faces) on 16 vCPUs (AMD EPYC), summing to 11 min.", "r²SCAN relaxation in a fixed cell, 4 runs (spin-polarised, cell with vacuum): from 49 s (28 atoms, 36 k-points, 5 steps) to 7.2 min (56 atoms, 24 k-points, 6 steps) on 16 vCPUs (AMD EPYC), summing to 16 min.", "r²SCAN single point, 8 runs (spin-polarised): from 52 s (28 atoms, 81 k-points, cell with vacuum) to 6.9 min (28 atoms, 540 k-points) on 16 vCPUs, summing to 32 min.", "Together these used 16 vCPU-hours.", "These runs were for 4 cuts of its faces together."]}}